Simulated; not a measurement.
{"formula": "Ni4As3Se5", "space_group": "R3", "property": "plasma frequency and Fermi velocity", "method": {"name": "r²SCAN", "program": "The DFT code and BoltzTraP2 26.3.1", "known_error": "In our tests on 28 metals, its plasma frequencies missed the measured ones by 13% in the median and were mostly too high, most of all in the magnets Fe and FeSn, at 1.7 and 2.6 times the measured."}, "notes": ["BoltzTraP2 interpolated the bands from 1332 irreducible k-points. The sums over the Fermi surface are at 300 K, without spin–orbit coupling, averaged over magnetic domains. The plasma frequency is Drude's, unscreened. All electrons are taken to have one mean free path λ, which isn't calculated. Correlations that make electrons heavier are left out.", "These are the figures of the magnetic order that is given, and can change much with that order."], "values": {"plasma_frequency_eV": 2.36, "rms_fermi_velocity_1e5_m_per_s": 2.97, "resistivity_times_mean_free_path_1e-16_ohm_m2": 28.5, "lowest_plasma_frequency_eV": 2.2, "highest_plasma_frequency_eV": 2.65, "resistivity_times_mean_free_path_along_best_axis_1e-16_ohm_m2": 23.8, "resistivity_times_mean_free_path_along_worst_axis_1e-16_ohm_m2": 31.7, "spin_polarisation_of_current_percent": -15}, "structure": {"cell": {"a": 8.341, "c": 10.143}, "sites": [["Ni", "3a", 0, 0, 0], ["Ni", "9b", 0.0004, 0.4958, 0.9956], ["As", "9b", 0.0893, 0.4167, 0.7891], ["Se", "3a", 0, 0, 0.376], ["Se", "3a", 0, 0, 0.615], ["Se", "9b", 0.0089, 0.7555, 0.8695]], "relaxed_in": "r²SCAN", "starting_structure": "a calculated one, made by putting other elements into a structure from the Materials Project or the Crystallography Open Database and relaxing it with the learned potential PET-OMat"}, "ground_state": {"method": "r²SCAN", "program": "dft", "energy_above_hull_meV_per_atom": 21, "magnetic_order": "ferrimagnetic", "kind_of_order_is_decided_in_this_method": false}, "notes_on_the_results": {"notes": ["The plasma frequency is 2.20 eV in the ab plane and 2.65 along c, with a root mean square of 2.36.", "The resistivity times λ is 31.7 × 10⁻¹⁶ Ω m² in the ab plane and 23.8 along c, with a harmonic mean of 28.5.", "The mean plasma frequency is 1.54 eV for the majority spin and 1.79 eV for the minority spin, which add in squares. In these sums the two spins have 0.19 and 0.22 states per eV and atom, with root-mean-square velocities of 2.81 and 3.11 × 10⁵ m/s. With one relaxation time, the current's spin polarisation is 15%, in favour of the minority spin.", "The remaining notes are on the crystal's structure and ground state.", "The magnetic order is undecided, since most of the net moment is that of Ni spins, alone or in chains or layers, on which the other spins' couplings largely cancel, and no order was obtained that differs only in that these alternate. Only some starts reach its moments, and DFT often gives such a metal moments that the real one lacks, so this one's may not be real."]}, "run_times": {"this_property": ["r²SCAN single point with band energies, 7 runs (12 atoms, 432 k-points, spin-polarised): from 1.9 min (bands at 182 k-points) to 4.0 min (bands at 320 k-points) on 16 vCPUs (AMD EPYC), summing to 18 min.", "BoltzTraP2, band interpolation and Boltzmann transport, 3 runs (12 atoms, 9 bands): from 4 s (182 irreducible k-points) to 8 s (1,332 irreducible k-points) on 4 vCPUs (Intel Xeon), summing to 16 s.", "Together these used 4.9 vCPU-hours."]}}